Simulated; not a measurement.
{"series": "On the (10-14) face of a dichloride of the CdCl₂ type, a metal atom takes 2 dmae in exchange for the surface's halide", "what_changes": "the compound", "about": "These values are gathered from the members' own records, and the series may have further members that aren't given here. A pair of members is compared in the methods that have both. The methods disagree on it if two put it in opposite orders, each by more than any stated margin, and it's otherwise too close to tell if one is within that margin. Signs are counted likewise. A percentage is null where the mean size is within the margin. Agreement between methods doesn't show that they're right.", "quantities": [{"quantity": "the energy to take up the last ligand from its acid, in eV", "methods_and_checks": ["A model of a step in thermal atomic layer etching. Materials and reagents are varied systematically, so this pair needn't be a known or workable etch. Each value is the energy of its equation's right side less the left, so a large positive one is a very unfavourable step. What isn't in square brackets is a gas. Each gas is the one written molecule, though some would condense or form dimers, as those of Al and Ga do strongly. Plane-wave PAW DFT, with no zero-point terms. Learned potentials proposed the structures, r²SCAN+rVV10 converged them, and any other method is a single point on those. RPBE has no dispersion term, so can put a state that dispersion binds, as it does a large adsorbed molecule, far too high. This sort missed our check against the temperatures at which chlorosilanes and TiCl₄ begin to etch fluoride powders, which tests only an order. Over 17 cases, the energy of an atom's whole removal from one flat face in r²SCAN+rVV10 put 28 of 38 like pairs (74%) in the measured order, where the mark was 75% and chance gives 50%. Those cases rest on seven slabs, and no other ligand or sort of surface was tested. With two or more ligands on the atom, one search alone can miss a far lower form. "], "members": [{"member": "CoCl₂", "note": "[Co with 1 dmae] + Hdmae → [Co with 2 dmae] + HCl. With 2 dmae, a form with a ligand on a neighbouring atom may lie lower. dmae is 2-dimethylaminoethoxide. HSE06-D3(BJ) is less sure here.", "r²SCAN+rVV10": -0.28, "HSE06-D3(BJ)": -0.12, "rev-vdW-DF2": -0.24, "RPBE": 0.56, "ωB97M-V": -0.36}, {"member": "MgCl₂", "note": "[Mg with 1 dmae] + Hdmae → [Mg with 2 dmae] + HCl. dmae is 2-dimethylaminoethoxide.", "r²SCAN+rVV10": -0.4, "HSE06-D3(BJ)": -0.32, "rev-vdW-DF2": -0.39, "RPBE": 0.38, "ωB97M-V": -0.48}, {"member": "NiCl₂", "note": "[Ni with 1 dmae] + Hdmae → [Ni with 2 dmae] + HCl. With 2 dmae, a form with a ligand on a neighbouring atom may lie lower. dmae is 2-dimethylaminoethoxide. HSE06-D3(BJ) is less sure here.", "r²SCAN+rVV10": -0.36, "HSE06-D3(BJ)": -0.19, "rev-vdW-DF2": -0.21, "RPBE": 0.75, "ωB97M-V": -0.45}], "agreement": {"margin": 0.03, "all methods but RPBE": {"on_each_member's_sign": {"agree": 3, "disagree": 0}, "on_each_pair's_order": {"agree": 1, "disagree": 0, "too_close_to_tell": 2}}, "all methods": {"on_each_member's_sign": {"agree": 0, "disagree": 3}, "on_each_pair's_order": {"agree": 1, "disagree": 1, "too_close_to_tell": 1}}, "HSE06-D3(BJ) against r²SCAN+rVV10": {"on_each_member's_sign": {"agree": 3, "disagree": 0}, "on_each_pair's_order": {"agree": 3, "disagree": 0}, "mean_difference": 0.137, "mean_absolute_difference_as_percent_of_the_mean_size": 39.4, "mean_absolute_difference_in_changes_between_members_as_percent_of_their_mean_size": 75.0}, "rev-vdW-DF2 against r²SCAN+rVV10": {"on_each_member's_sign": {"agree": 3, "disagree": 0}, "on_each_pair's_order": {"agree": 2, "disagree": 0, "too_close_to_tell": 1}, "mean_difference": 0.0667, "mean_absolute_difference_as_percent_of_the_mean_size": 19.2, "mean_absolute_difference_in_changes_between_members_as_percent_of_their_mean_size": 116.7}, "ωB97M-V against r²SCAN+rVV10": {"on_each_member's_sign": {"agree": 3, "disagree": 0}, "on_each_pair's_order": {"agree": 2, "disagree": 0, "too_close_to_tell": 1}, "mean_difference": -0.0833, "mean_absolute_difference_as_percent_of_the_mean_size": 24.0, "mean_absolute_difference_in_changes_between_members_as_percent_of_their_mean_size": 8.3}, "RPBE against r²SCAN+rVV10": {"on_each_member's_sign": {"agree": 0, "disagree": 3}, "on_each_pair's_order": {"agree": 2, "disagree": 1}, "mean_difference": 0.91, "mean_absolute_difference_as_percent_of_the_mean_size": 262.5, "mean_absolute_difference_in_changes_between_members_as_percent_of_their_mean_size": 275.0}}}, {"quantity": "the energy for the atom to leave with its ligands, in eV", "methods_and_checks": ["A model of a step in thermal atomic layer etching. Materials and reagents are varied systematically, so this pair needn't be a known or workable etch. Each value is the energy of its equation's right side less the left, so a large positive one is a very unfavourable step. What isn't in square brackets is a gas. Each gas is the one written molecule, though some would condense or form dimers, as those of Al and Ga do strongly. Plane-wave PAW DFT, with no zero-point terms. Learned potentials proposed the structures, r²SCAN+rVV10 converged them, and any other method is a single point on those. RPBE has no dispersion term, so can put a state that dispersion binds, as it does a large adsorbed molecule, far too high. This sort missed our check against the temperatures at which chlorosilanes and TiCl₄ begin to etch fluoride powders, which tests only an order. Over 17 cases, the energy of an atom's whole removal from one flat face in r²SCAN+rVV10 put 28 of 38 like pairs (74%) in the measured order, where the mark was 75% and chance gives 50%. Those cases rest on seven slabs, and no other ligand or sort of surface was tested. With two or more ligands on the atom, one search alone can miss a far lower form. "], "members": [{"member": "CoCl₂", "note": "[Co with 2 dmae] → [vacancy] + Co(dmae)₂. With 2 dmae, a form with a ligand on a neighbouring atom may lie lower. The Co ion's spin changes, on which methods differ much. HSE06-D3(BJ) is less sure here.", "r²SCAN+rVV10": 3.34, "HSE06-D3(BJ)": 3.84, "rev-vdW-DF2": 2.16, "RPBE": 0.26, "ωB97M-V": 4.21}, {"member": "MgCl₂", "note": "[Mg with 2 dmae] → [vacancy] + Mg(dmae)₂.", "r²SCAN+rVV10": 4.73, "HSE06-D3(BJ)": 4.76, "rev-vdW-DF2": 4.38, "RPBE": 2.32, "ωB97M-V": 4.94}, {"member": "NiCl₂", "note": "[Ni with 2 dmae] → [vacancy] + Ni(dmae)₂. With 2 dmae, a form with a ligand on a neighbouring atom may lie lower. In r²SCAN+rVV10 another spin of Ni(dmae)₂ lies within 0.3 eV, which the other methods didn't calculate and may prefer. The Ni ion's spin changes, on which methods differ much. HSE06-D3(BJ) is less sure here.", "r²SCAN+rVV10": 4.11, "HSE06-D3(BJ)": 4.1, "rev-vdW-DF2": 2.92, "RPBE": 0.71, "ωB97M-V": 4.56}], "agreement": {"margin": 0.03, "all methods but RPBE": {"on_each_member's_sign": {"agree": 3, "disagree": 0}, "on_each_pair's_order": {"agree": 3, "disagree": 0}}, "all methods": {"on_each_member's_sign": {"agree": 3, "disagree": 0}, "on_each_pair's_order": {"agree": 3, "disagree": 0}}, "HSE06-D3(BJ) against r²SCAN+rVV10": {"on_each_member's_sign": {"agree": 3, "disagree": 0}, "on_each_pair's_order": {"agree": 3, "disagree": 0}, "mean_difference": 0.173, "mean_absolute_difference_as_percent_of_the_mean_size": 4.4, "mean_absolute_difference_in_changes_between_members_as_percent_of_their_mean_size": 36.7}, "rev-vdW-DF2 against r²SCAN+rVV10": {"on_each_member's_sign": {"agree": 3, "disagree": 0}, "on_each_pair's_order": {"agree": 3, "disagree": 0}, "mean_difference": -0.907, "mean_absolute_difference_as_percent_of_the_mean_size": 22.3, "mean_absolute_difference_in_changes_between_members_as_percent_of_their_mean_size": 60.4}, "ωB97M-V against r²SCAN+rVV10": {"on_each_member's_sign": {"agree": 3, "disagree": 0}, "on_each_pair's_order": {"agree": 3, "disagree": 0}, "mean_difference": 0.51, "mean_absolute_difference_as_percent_of_the_mean_size": 12.6, "mean_absolute_difference_in_changes_between_members_as_percent_of_their_mean_size": 47.5}, "RPBE against r²SCAN+rVV10": {"on_each_member's_sign": {"agree": 3, "disagree": 0}, "on_each_pair's_order": {"agree": 3, "disagree": 0}, "mean_difference": -2.96, "mean_absolute_difference_as_percent_of_the_mean_size": 73.0, "mean_absolute_difference_in_changes_between_members_as_percent_of_their_mean_size": 71.2}}}, {"quantity": "the energy of the whole removal from this site, in eV", "methods_and_checks": ["A model of a step in thermal atomic layer etching. Materials and reagents are varied systematically, so this pair needn't be a known or workable etch. Each value is the energy of its equation's right side less the left, so a large positive one is a very unfavourable step. What isn't in square brackets is a gas. Each gas is the one written molecule, though some would condense or form dimers, as those of Al and Ga do strongly. Plane-wave PAW DFT, with no zero-point terms. Learned potentials proposed the structures, r²SCAN+rVV10 converged them, and any other method is a single point on those. RPBE has no dispersion term, so can put a state that dispersion binds, as it does a large adsorbed molecule, far too high. This sort missed our check against the temperatures at which chlorosilanes and TiCl₄ begin to etch fluoride powders, which tests only an order. Over 17 cases, the energy of an atom's whole removal from one flat face in r²SCAN+rVV10 put 28 of 38 like pairs (74%) in the measured order, where the mark was 75% and chance gives 50%. Those cases rest on seven slabs, and no other ligand or sort of surface was tested. With two or more ligands on the atom, one search alone can miss a far lower form. "], "members": [{"member": "CoCl₂", "note": "[surface] + 2 Hdmae → [vacancy] + Co(dmae)₂ + 2 HCl. The Co ion's spin changes, on which methods differ much. HSE06-D3(BJ) is less sure here.", "r²SCAN+rVV10": 2.49, "HSE06-D3(BJ)": 3.32, "rev-vdW-DF2": 1.47, "RPBE": 1.24, "ωB97M-V": 3.16}, {"member": "MgCl₂", "note": "[surface] + 2 Hdmae → [vacancy] + Mg(dmae)₂ + 2 HCl.", "r²SCAN+rVV10": 3.63, "HSE06-D3(BJ)": 3.83, "rev-vdW-DF2": 3.32, "RPBE": 2.7, "ωB97M-V": 3.69}, {"member": "NiCl₂", "note": "[surface] + 2 Hdmae → [vacancy] + Ni(dmae)₂ + 2 HCl. In r²SCAN+rVV10 another spin of Ni(dmae)₂ lies within 0.3 eV, which the other methods didn't calculate and may prefer. The Ni ion's spin changes, on which methods differ much.", "r²SCAN+rVV10": 3.01, "HSE06-D3(BJ)": 3.39, "rev-vdW-DF2": 2.12, "RPBE": 1.76, "ωB97M-V": 3.29}], "agreement": {"margin": 0.03, "all methods but RPBE": {"on_each_member's_sign": {"agree": 3, "disagree": 0}, "on_each_pair's_order": {"agree": 3, "disagree": 0}}, "all methods": {"on_each_member's_sign": {"agree": 3, "disagree": 0}, "on_each_pair's_order": {"agree": 3, "disagree": 0}}, "HSE06-D3(BJ) against r²SCAN+rVV10": {"on_each_member's_sign": {"agree": 3, "disagree": 0}, "on_each_pair's_order": {"agree": 3, "disagree": 0}, "mean_difference": 0.47, "mean_absolute_difference_as_percent_of_the_mean_size": 15.4, "mean_absolute_difference_in_changes_between_members_as_percent_of_their_mean_size": 55.3}, "rev-vdW-DF2 against r²SCAN+rVV10": {"on_each_member's_sign": {"agree": 3, "disagree": 0}, "on_each_pair's_order": {"agree": 3, "disagree": 0}, "mean_difference": -0.74, "mean_absolute_difference_as_percent_of_the_mean_size": 24.3, "mean_absolute_difference_in_changes_between_members_as_percent_of_their_mean_size": 62.3}, "ωB97M-V against r²SCAN+rVV10": {"on_each_member's_sign": {"agree": 3, "disagree": 0}, "on_each_pair's_order": {"agree": 3, "disagree": 0}, "mean_difference": 0.337, "mean_absolute_difference_as_percent_of_the_mean_size": 11.1, "mean_absolute_difference_in_changes_between_members_as_percent_of_their_mean_size": 53.5}, "RPBE against r²SCAN+rVV10": {"on_each_member's_sign": {"agree": 3, "disagree": 0}, "on_each_pair's_order": {"agree": 3, "disagree": 0}, "mean_difference": -1.14, "mean_absolute_difference_as_percent_of_the_mean_size": 37.6, "mean_absolute_difference_in_changes_between_members_as_percent_of_their_mean_size": 28.1}}}, {"quantity": "the energy of the whole removal from the bulk crystal, in eV", "methods_and_checks": ["A model of a step in thermal atomic layer etching. Materials and reagents are varied systematically, so this pair needn't be a known or workable etch. Each value is the energy of its equation's right side less the left, so a large positive one is a very unfavourable step. What isn't in square brackets is a gas. Each gas is the one written molecule, though some would condense or form dimers, as those of Al and Ga do strongly. Plane-wave PAW DFT, with no zero-point terms. Learned potentials proposed the structures, r²SCAN+rVV10 converged them, and any other method is a single point on those. RPBE has no dispersion term, so can put a state that dispersion binds, as it does a large adsorbed molecule, far too high. This sort missed our check against the temperatures at which chlorosilanes and TiCl₄ begin to etch fluoride powders, which tests only an order. Over 17 cases, the energy of an atom's whole removal from one flat face in r²SCAN+rVV10 put 28 of 38 like pairs (74%) in the measured order, where the mark was 75% and chance gives 50%. Those cases rest on seven slabs, and no other ligand or sort of surface was tested. With two or more ligands on the atom, one search alone can miss a far lower form. "], "members": [{"member": "CoCl₂", "note": "[Co's share of the crystal] + 2 Hdmae → Co(dmae)₂ + 2 HCl. The Co ion's spin changes, on which methods differ much.", "r²SCAN+rVV10": 1.94, "HSE06-D3(BJ)": 2.65, "rev-vdW-DF2": 1.24, "RPBE": 1.13, "ωB97M-V": 2.43}, {"member": "MgCl₂", "note": "[Mg's share of the crystal] + 2 Hdmae → Mg(dmae)₂ + 2 HCl.", "r²SCAN+rVV10": 2.96, "HSE06-D3(BJ)": 3.13, "rev-vdW-DF2": 2.67, "RPBE": 2.24, "ωB97M-V": 3.0}, {"member": "NiCl₂", "note": "[Ni's share of the crystal] + 2 Hdmae → Ni(dmae)₂ + 2 HCl. In r²SCAN+rVV10 another spin of Ni(dmae)₂ lies within 0.3 eV, which the other methods didn't calculate and may prefer. The Ni ion's spin changes, on which methods differ much.", "r²SCAN+rVV10": 2.2, "HSE06-D3(BJ)": 2.65, "rev-vdW-DF2": 1.4, "RPBE": 1.26, "ωB97M-V": 2.44}], "agreement": {"margin": 0.03, "all methods but RPBE": {"on_each_member's_sign": {"agree": 3, "disagree": 0}, "on_each_pair's_order": {"agree": 2, "disagree": 0, "too_close_to_tell": 1}}, "all methods": {"on_each_member's_sign": {"agree": 3, "disagree": 0}, "on_each_pair's_order": {"agree": 2, "disagree": 0, "too_close_to_tell": 1}}, "HSE06-D3(BJ) against r²SCAN+rVV10": {"on_each_member's_sign": {"agree": 3, "disagree": 0}, "on_each_pair's_order": {"agree": 2, "disagree": 0, "too_close_to_tell": 1}, "mean_difference": 0.443, "mean_absolute_difference_as_percent_of_the_mean_size": 18.7, "mean_absolute_difference_in_changes_between_members_as_percent_of_their_mean_size": 52.9}, "rev-vdW-DF2 against r²SCAN+rVV10": {"on_each_member's_sign": {"agree": 3, "disagree": 0}, "on_each_pair's_order": {"agree": 3, "disagree": 0}, "mean_difference": -0.597, "mean_absolute_difference_as_percent_of_the_mean_size": 25.2, "mean_absolute_difference_in_changes_between_members_as_percent_of_their_mean_size": 50.0}, "ωB97M-V against r²SCAN+rVV10": {"on_each_member's_sign": {"agree": 3, "disagree": 0}, "on_each_pair's_order": {"agree": 2, "disagree": 0, "too_close_to_tell": 1}, "mean_difference": 0.257, "mean_absolute_difference_as_percent_of_the_mean_size": 10.8, "mean_absolute_difference_in_changes_between_members_as_percent_of_their_mean_size": 44.1}, "RPBE against r²SCAN+rVV10": {"on_each_member's_sign": {"agree": 3, "disagree": 0}, "on_each_pair's_order": {"agree": 3, "disagree": 0}, "mean_difference": -0.823, "mean_absolute_difference_as_percent_of_the_mean_size": 34.8, "mean_absolute_difference_in_changes_between_members_as_percent_of_their_mean_size": 21.6}}}]}